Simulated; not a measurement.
{"formula": "Ba6TeSe2S3", "space_group": "C2/m", "property": "lattice thermal conductivity", "of": {"temperature_K": 600}, "method": {"name": "the phonons' Boltzmann equation with three-phonon, four-phonon and isotope scattering, and wave-like tunnelling between branches, on forces from r²SCAN+rVV10", "program": "The DFT code, phono3py 4.13 and FourPhonon 1.3, with our own scripts for the force constants", "known_error": "In our test of r²SCAN near 300 K on 7 crystals with such strongly damped phonons, it was typically a factor of 1.4 from the measured value, and mostly too low."}, "notes": ["Te and Se are ordered here on sites with like surroundings, over which a real sample may mix them at random. The conductivity is the ordered model's. Scattering by disorder is left out, so the disordered alloy's may be several times lower, above all where it mixes unlike masses.", "The conductivity is a mean over directions, for the perfect lattice as it is at 0 K, whether or not that survives to this temperature.", "The force constants were fitted to the forces in 118 randomly displaced supercells, with Born charges found by perturbation theory with r²SCAN.", "The strongest bonds set the cubic forces' share, which says little of a loosely held atom.", "The carriers' medians are weighted by the heat that each mode carries, and that of the free path needn't be the product of the other two. These medians follow whichever modes still carry the heat, so more scattering can raise them.", "Branches are counted from the lowest at each wavevector.", "The phonons' mesh has 630 wavevectors, and a listed mode's share of the heat is that of all its equivalent wavevectors together. The modes nearest Γ also stand for the longer waves that the mesh misses, so their shares, and those of the lowest frequencies, depend on the mesh.", "Tunnelling between branches is in the conductivity, and is left out of the shares of the heat and of the medians.", "An element's sites are numbered in the order in which the structure lists them.", "Wavevectors q are in the reciprocal axes of the conventional cell.", "The values leave out spin–orbit coupling.", "The remaining notes are on the crystal's structure and ground state.", "The gap in r²SCAN+rVV10 is typically 20 to 30% too narrow, by our tests.", "With spin–orbit coupling a gap in r²SCAN+rVV10 is usually too narrow, so it needn't be nearer the real one than the gap without."], "caution": "Some of these results are doubtful; see the notes after them.", "structure": {"cell": {"a": 20.253, "b": 4.64, "c": 9.302, "beta": 103.38}, "sites": [["Ba", "4i", 0.1656, 0, 0.5872], ["Ba", "4i", 0.1725, 0, 0.0817], ["Ba", "4i", 0.4982, 0, 0.266], ["Te", "2a", 0, 0, 0], ["Se", "4i", 0.3328, 0, 0.6653], ["S", "2c", 0, 0, 0.5], ["S", "4i", 0.3337, 0, 0.1686]], "relaxed_in": "r²SCAN+rVV10", "starting_structure": "a calculated one from the Alexandria database"}, "values": {"conductivity_W_per_m_K": 1.7, "conductivity_by_axis_W_per_m_K": {"a": 1.7, "b": 1.7, "c": 1.7}, "isotopically_pure_conductivity_W_per_m_K": 1.7, "conductivity_in_100_nm_grains_W_per_m_K": 1.3, "conductivity_by_axis_within_one_100_nm_grain_W_per_m_K": {"a": 1.2, "b": 1.3, "c": 1.3}, "frequency_below_which_heat_is_carried_in_100_nm_grains_cm-1": {"50%": 45, "90%": 88}, "percent_of_heat_by_the_lowest_three_branches_in_100_nm_grains": 61, "lattice_thermal_diffusivity_mm2_per_s": 1.5, "isochoric_heat_capacity_MJ_per_m3_K": 1.16, "heat_carriers": {"median_free_path_nm": 20, "median_speed_km_per_s": 1.8, "median_lifetime_ps": 9.8, "percent_of_heat_capacity_that_carries_half_the_heat": 1.4}, "frequency_below_which_heat_is_carried_cm-1": {"50%": 36, "90%": 78}, "percent_of_heat_by_frequency_cm-1": {"0 to 10": 2, "10 to 20": 20, "20 to 30": 19, "30 to 40": 14, "40 to 50": 15, "50 to 60": 12, "60 to 70": 6, "70 to 80": 3, "80 to 90": 3, "90 to 100": 3, "over 100": 3}, "percent_of_heat_by_branch": {"1": 37, "2": 19, "3": 15, "4": 6, "5": 5, "6": 2, "7 to 36": 16}, "modes_that_carry_the_most_heat": [{"branch": 1, "at": "q = (0, 1/15, 1/7)", "equivalent_wavevectors": 4, "frequency_cm-1": 13, "speed_km_per_s": 1.8, "lifetime_ps": 180, "percent_of_heat": 3.8}, {"branch": 1, "at": "q = (1/3, 1/15, −1/7)", "equivalent_wavevectors": 4, "frequency_cm-1": 15, "speed_km_per_s": 1.8, "lifetime_ps": 130, "percent_of_heat": 2.8}, {"branch": 2, "at": "q = (1/3, 0, 0)", "equivalent_wavevectors": 2, "frequency_cm-1": 10, "speed_km_per_s": 1.8, "lifetime_ps": 210, "percent_of_heat": 2.8}, {"branch": 1, "at": "q = (1/3, 0, 0)", "equivalent_wavevectors": 2, "frequency_cm-1": 10, "speed_km_per_s": 1.8, "lifetime_ps": 200, "percent_of_heat": 2.6}, {"branch": 1, "at": "q = (0, 1/15, 0)", "equivalent_wavevectors": 2, "frequency_cm-1": 9, "speed_km_per_s": 1.8, "lifetime_ps": 210, "percent_of_heat": 2.4}, {"branch": 3, "at": "q = (1/3, 0, −1/7)", "equivalent_wavevectors": 2, "frequency_cm-1": 25, "speed_km_per_s": 3.7, "lifetime_ps": 32, "percent_of_heat": 1.7}, {"branch": 1, "at": "q = (1/3, 1/15, 1/7)", "equivalent_wavevectors": 4, "frequency_cm-1": 18, "speed_km_per_s": 1.8, "lifetime_ps": 90, "percent_of_heat": 1.6}, {"branch": 2, "at": "q = (0, 1/15, 1/7)", "equivalent_wavevectors": 4, "frequency_cm-1": 14, "speed_km_per_s": 2.2, "lifetime_ps": 50, "percent_of_heat": 1.6}], "heat_capacity_weighted_anharmonic_linewidth_percent_of_frequency": 4.7, "that_linewidth_without_four_phonon_scattering_percent": 3.0, "cubic_forces_at_classical_thermal_displacements_percent_of_harmonic": 27, "four_phonon_percent_of_heat_carrying_phonons_scattering": 13, "tunnelling_percent_of_conductivity": 12}, "ground_state": {"method": "r²SCAN+rVV10", "program": "dft", "energy_above_hull_meV_per_atom": 21, "magnetic_order": "none"}, "notes_on_the_results": {"notes": ["The conductivity would be 15% higher without four-phonon scattering, and 1% lower in the relaxation-time approximation.", "Our own correction for the longest sound waves, which phono3py's mesh samples poorly, gives 10% of the conductivity.", "The grains' walls are taken to scatter every phonon. The conductivity in grains includes 0.20 W/(m K) of tunnelling, which was calculated again with the walls' scattering added to the modes' widths. The values by axis within one grain include tunnelling.", "Tunnelling isn't calculated again for the mean values without four-phonon scattering and with one isotope of each element, but is held at 0.20 W/(m K).", "By the fitted force constants, the lowest optical mode at Γ is 46 cm⁻¹, moving the atoms mostly along c, with 65% of its kinetic energy on Ba (37% on Ba3 and 14% on Ba1) and 23% on Te; and the lowest mode of the waves that double the cell, at the zone-boundary point q = (1, 0, 0), is 29 cm⁻¹, moving the atoms mostly along c, with 74% of its kinetic energy on Ba (38% on Ba1 and 36% on Ba2) and 19% on Se. Under 40 cm⁻¹ the fit can be off by tens of cm⁻¹, and can hide a weak instability. A mode can be low because its atoms are heavy, so these shares needn't show which atom is held most loosely.", "At 600 K its phonons are strongly damped. Heat then also shifts their frequencies, which is left out, and can change the value by a third or more.", "A separate calculation of its harmonic spectrum, by frozen waves, found no imaginary mode at its own wavevectors."]}, "run_times": {"this_property": ["Drawing of randomly displaced supercells: 2 s on 4 vCPUs (AMD EPYC).", "r²SCAN+rVV10 single point, 122 runs: from 10 s (48 atoms, 4 k-points) to 41 s (60 atoms, 9 k-points) on 16 vCPUs, summing to 34 min.", "r²SCAN DFPT permittivity and Born charges with their ground state (12 atoms, 36 k-points, further k-points of its own for the field's response): 45 s on 16 vCPUs (AMD EPYC).", "phono3py and FourPhonon, phonon Boltzmann transport with three-phonon scattering and randomly sampled four-phonon processes, after a fit of force constants to given forces (12 atoms, 630 three-phonon q-points): 4.7 min on 16 vCPUs (AMD EPYC).", "Together these used 11 vCPU-hours."]}}